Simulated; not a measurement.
{"property": "binding of a point defect to a dislocation", "host": "Si", "host_structure": "diamond-cubic", "dislocation": "perfect 60° dislocation", "burgers_vector": "1/2⟨110⟩, 3.85 Å long", "line": "⟨110⟩", "glide_plane": "{111}", "form": "glide set, with a 5/7 ring and its core atoms paired along the line (rings as seen along the line)", "defect": "interstitial Zr", "series": ["Interstitials at the perfect 60° dislocation (glide set) in Si, by defect", "Interstitial Zr at the dislocations of Si, by dislocation", "Interstitial Zr at the perfect 60° dislocation (glide set) in diamond-cubic elements, by host"], "definition": "The defect's energy in the perfect crystal less that at its best place found at the core, each over the same cell without it, so that a positive value means attraction. The defect is defined by the atoms added and removed, and may take any shape. The main value has the Fermi level at the middle of each method's own gap, and on each side the charge that HSE06 makes stable there, among those found. The cores' own bands keep their filling.", "cell": "A periodic cell of 576 atoms, 15.4 Å long along the line, has two straight dislocations of opposite sign. Each lies 18 Å from the nearest other, and the cell was strained to cancel its mean stress, except along the line. They were begun undissociated, and the cell is too small for widely split partials. One dislocation takes the defect.", "method": "Plane-wave PAW DFT in our DFT code, at 0 K, with no vibrations or spin–orbit coupling. Every run has a cutoff of 330 eV (the middle of its fade, and below the program's default for many elements) and Gaussian smearing of 0.01 eV. r²SCAN relaxed the structures, at its own lattice. The values in HSE06 and a dielectric-dependent r²SCAN hybrid (8.5% exact exchange, which is 1/ε∞ in r²SCAN) are single points on those. Each supercell's energy follows our DFT code's search for lower electronic states, magnetic ones included. The reference is a perfect supercell of 576 atoms with the same length along the line. Forces are under 0.02 eV/Å, at the k-point (¼, ¼, ¼). Charged cells have Kumagai and Oba's correction, with r²SCAN's static permittivity (a mean of 11.7), and the two cells are aligned by the potential at the atoms farthest from the cores. A charge counts only where our own test finds its carriers bound to the defect, and not spread through the cell or along a core. A carrier that only a hybrid's own relaxation would trap is missed.", "search": "At the core the learned potential PET-MAD made 96 relaxations, from unlike hollows and other places and from random leaps. At each charge of the main search another learned potential relaxed 76 starts. In 104 more in all, the interstitial had changed places with a near atom. DFT relaxed 9 structures: the lowest of those, and at other charges its own lowest. The perfect crystal was searched likewise, with 6 in DFT.", "known_errors": "This kind of calculation missed its small check against measurements. In Si, r²SCAN binds neutral O 44% and neutral B 90% more strongly than measured, and neutral Au 53% more weakly, though measurements average over sites. A weaker check of sites, mostly against images of nitride alloys, passed with 9 of 10: in eight cases in GaN, AlN and diamond (four from one experiment) r²SCAN puts the solute on the observed side of the core, as its size alone would, and in GaN it picks the dislocation that gathers more Al, but not the one that gathers more Mg. Binding energies in other hosts, and the charge levels, are unchecked. In 15 repeats, a cell with 1.8 times the atoms changed r²SCAN's binding by 0.025 eV (3%) on average, and by up to 0.08 eV (20%) for a charged dopant in GaAs. In 5, a longer line changed it by 0.016 eV (1%) on average. In 29 random cases, two searches from different seeds, one twice as wide and neither with exchanges of atoms, gave main values within 0.05 eV in 25. For a vacancy and an interstitial in SiC they differed by 0.6 and 0.7 eV (19 and 66%). In 6 cases the energy at some charge differed by over 0.1 eV, so the other charges and the levels are less sure. On 67 bindings in 14 semiconductors, r²SCAN in VASP differed by 0.024 eV (2%) on average, and at most by 0.18 eV (43%), for Cu in InP. That leaves out five in which VASP ended in another spin state, and those in which it gave no value. In 58 tests of r²SCAN, PBEsol and RPBE on small cells, these settings gave forces within 0.5% of those at 600 eV with the default cores.", "doubts": ["Some of these results are doubtful; see the notes after them."], "charge": {"at_the_core": 1, "in_the_perfect_crystal": 1}, "binding_energy_eV": {"r²SCAN": 1.53, "HSE06": 1.42, "dielectric-dependent r²SCAN hybrid": 1.51}, "agreement": "All find attraction. They span 0.11 eV, or 7% of their mean size.", "by_charge": {"+3": {"r²SCAN at the core": "not calculated", "r²SCAN in the perfect crystal": "10 Si at 2.51–2.87 Å, 1.0 μB, and metastable, as freeing carriers to a band gains 0.21 eV"}, "+2": {"r²SCAN at the core": "9 Si at 2.63–3.15 Å, 0.0 μB, but not stable while the clean core is neutral, so the core itself may hold these carriers", "r²SCAN in the perfect crystal": "10 Si at 2.48–2.88 Å, 0.0 μB, and metastable, as freeing carriers to a band gains 0.08 eV"}, "+1": {"r²SCAN at the core": "9 Si at 2.62–3.12 Å, 1.0 μB", "r²SCAN in the perfect crystal": "10 Si at 2.52–2.81 Å, 3.0 μB", "binding_eV": {"r²SCAN": 1.53, "HSE06": 1.42}}, "0": {"r²SCAN at the core": "9 Si at 2.57–3.10 Å, 0.0 μB", "r²SCAN in the perfect crystal": "10 Si at 2.49–2.88 Å, 0.0 μB", "binding_eV": {"r²SCAN": 1.86, "HSE06": 1.78}}, "−1": {"r²SCAN at the core": "not calculated", "r²SCAN in the perfect crystal": "10 Si at 2.49–2.83 Å, 1.0 μB"}, "−2": {"r²SCAN at the core": "not calculated", "r²SCAN in the perfect crystal": "10 Si at 2.50–2.81 Å, 0.0 μB, and metastable, as freeing carriers to a band gains 0.16 eV"}}, "charge_levels": {"about": "Transitions between the charges that count, in eV above the perfect crystal's valence edge, so with no shallow, hydrogen-like ones. HSE06 has only the charges that r²SCAN makes stable, or nearly so, in or near its gap, at the core or in the crystal. The core's are given only within the window in which the clean core stays neutral, as judged by the clean array's bands and by opening a bond to trap two carriers.", "r²SCAN": {"crystal's_gap": 0.77, "in_the_perfect_crystal": {"+1/0": 0.64, "0/−1": 0.7}, "window": [0.21, 0.34], "at_the_core": "none found", "binding_eV_with_the_Fermi_level_at_the_window's_ends": [1.53, 1.55]}, "HSE06": {"crystal's_gap": 1.15, "in_the_perfect_crystal": {"+3/+2": 0.01, "+2/+1": 0.16, "+1/0": 0.95, "0/−1": 1.07}, "window": [0.23, 0.73], "at_the_core": {"+1/0": 0.59}, "binding_eV_with_the_Fermi_level_at_the_window's_ends": [1.42, 1.56]}}, "by_place": {"about": "r²SCAN's binding at each unlike place that it relaxed, with the charge +1 there and in the perfect crystal.", "columns": ["x from the core's middle (Å)", "y", "the clean site's volume (% over the crystal's)", "nearest atoms", "binding (eV)"], "rows": [[0.6, -2.1, 6.7, "9 Si at 2.62–3.12 Å, with 1 μB, for 3 in the crystal", 1.53], [0.6, -2.2, 11.1, "9 Si at 2.58–3.15 Å, with 1 μB, for 3 in the crystal", 1.42], [-0.7, -1.2, 7.0, "9 Si at 2.60–3.16 Å, with 1 μB, for 3 in the crystal", 1.21], [0.7, -4.3, 10.0, "10 Si at 2.55–3.08 Å, with 1 μB, for 3 in the crystal", 1.17]]}, "structures_in_r²SCAN": {"about": "Of the main states. Atoms are given in Å from the guest, with z along the line, and at the core y normal to {111}. The crystal's nearest neighbours are 2.36 Å apart. An interstitial's clean site is the six nearest atoms of the clean cell. A Löwdin charge depends on its basis, and suits only a comparison of the two places.", "clean_core": {"period_ang": 7.7, "in_7.70_ang_of_line": {"rings_of_3_4_5_or_7_atoms": {"5": 5, "7": 6}, "atoms_without_their_four_usual_neighbours": {}}, "shortest_and_longest_bonds_ang": {"Si–Si": [2.28, 2.54]}, "least_and_greatest_bond_angle_deg": [91, 138]}, "at_the_core": {"ang_from_the_core's_middle": 2.2, "side": "away from the extra half-plane (stretched)", "clean_site's_Voronoi_volume_percent_over_the_crystal's": 6.7, "electron's_potential_energy_at_the_clean_site_over_the_far_atoms'_eV": -0.22, "nearest_atoms": "9 Si at 2.62–3.12 Å", "host_atoms_that_moved_over_0.3_bonds": 0, "Lowdin_charge_e": 0.54, "moment_added_to_the_cell_muB": 1.0, "guest's_Hirshfeld_moment_muB": 0.28, "charge_correction_eV": 0.06, "atoms": ["Zr 0.00 0.00 0.00", "Si 1.44 -0.90 -1.99", "Si 1.62 -0.75 1.93", "Si -1.44 -1.68 1.56", "Si 1.23 2.50 0.05", "Si -1.14 2.62 0.27", "Si -2.71 -0.99 -0.38", "Si -1.31 -1.60 -2.21", "Si 2.58 -1.71 -0.04", "Si 1.90 1.49 -1.98", "Si 2.18 1.53 1.99", "Si -3.01 1.40 -0.51", "Si -1.15 2.63 2.71"]}, "in_the_perfect_crystal": {"nearest_atoms": "10 Si at 2.52–2.81 Å", "host_atoms_that_moved_over_0.3_bonds": 0, "Lowdin_charge_e": 0.15, "moment_added_to_the_cell_muB": 3.0, "guest's_Hirshfeld_moment_muB": 0.88, "charge_correction_eV": 0.07, "atoms": ["Zr 0.00 0.00 0.00", "Si 1.19 -0.84 -2.06", "Si 1.19 -0.84 2.06", "Si 0.00 2.53 0.00", "Si -2.38 -0.84 0.00", "Si 1.15 1.62 -1.99", "Si 1.15 1.62 1.99", "Si -1.15 -1.63 -1.99", "Si -2.30 1.62 0.00", "Si -1.15 -1.63 1.99", "Si 2.30 -1.63 0.00"]}}, "notes_on_the_results": {"doubts": ["In r²SCAN the clean cell would itself take up charge at that Fermi level, so the neutral line isn't the true reference there."]}, "run_times": ["r²SCAN relaxation of the host alone in the dipole's cell, with a search for lower electronic states, in our DFT code (576 atoms): 521 s on 32 vCPUs (Intel Xeon).", "a search of a defect's sites and shapes, with the learned potential PET-MAD, 2 runs (576 atoms): 297 to 411 s each on 16 vCPUs (AMD EPYC).", "r²SCAN relaxation of the defect in the dipole's cell, with a search for lower electronic states, in our DFT code, 9 runs (577 atoms): 48 to 88 s each on one H100.", "relaxations with a learned potential, and not DFT, 19 runs (577 atoms): 6 to 22 s each on one shared H100.", "HSE06 single point of the defect in the dipole's cell, with a search for lower electronic states, in our DFT code, 3 runs (577 atoms): 63 to 67 s each on one H100.", "HSE06 single point of the host alone in the dipole's cell, with a search for lower electronic states, in our DFT code (576 atoms): 46 s on one H200.", "r²SCAN relaxation of carriers that the clean core traps, in the dipole's cell, with a search for lower electronic states, in our DFT code, 2 runs (576 atoms): 480 to 506 s each on 32 vCPUs (AMD EPYC).", "dielectric-dependent r²SCAN hybrid single point of the defect in the dipole's cell, with a search for lower electronic states, in our DFT code (577 atoms): 83 s on one H100.", "dielectric-dependent r²SCAN hybrid single point of the host alone in the dipole's cell, with a search for lower electronic states, in our DFT code (576 atoms): 60 s on one H200.", "r²SCAN relaxation of the host alone in the perfect supercell, with a search for lower electronic states, in our DFT code (576 atoms): 321 s on 32 vCPUs (AMD EPYC).", "r²SCAN relaxation of the defect in the perfect supercell, with a search for lower electronic states, in our DFT code, 6 runs (577 atoms): 50 to 135 s each on one H100.", "HSE06 single point of the defect in the perfect supercell, with a search for lower electronic states, in our DFT code, 6 runs (577 atoms): 56 to 258 s each on one H100.", "HSE06 single point of the host alone in the perfect supercell, with a search for lower electronic states, in our DFT code (576 atoms): 47 s on one H100.", "dielectric-dependent r²SCAN hybrid single point of the defect in the perfect supercell, with a search for lower electronic states, in our DFT code (577 atoms): 116 s on one H100.", "dielectric-dependent r²SCAN hybrid single point of the host alone in the perfect supercell, with a search for lower electronic states, in our DFT code (576 atoms): 56 s on one H200."]}